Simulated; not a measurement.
{"formula": "NaAuI6", "space_group": "P-1", "property": "band gap under pressure", "method": {"name": "r²SCAN+rVV10, from cells of slightly less and more volume with the shape and atoms relaxed, at 0 K", "program": "dft", "known_error": "In our tests of r²SCAN on nine mostly stiff crystals without moments, the gap's dE/d ln V was on average 1.0 eV from the measured one and its dE/dP 7 meV per GPa, though a soft crystal's error per GPa can be many times that."}, "notes": ["Its molecules, chains or layers are only weakly bound to one another, so the modulus, and any slope per GPa, is rough.", "The slopes leave out spin–orbit coupling, which can change them.", "The remaining notes are on the crystal's structure and ground state.", "With spin–orbit coupling a gap in r²SCAN+rVV10 is usually too narrow, so it needn't be nearer the real one than the gap without."], "caution": "Some of these results are doubtful; see the notes after them.", "values": {"gap_slope_with_pressure_meV_per_GPa": -43.3, "gap_slope_with_log_volume_eV": 0.3, "least_direct_gap_slope_with_log_volume_eV": -0.37, "hydrostatic_bulk_modulus_GPa": 7.0}, "structure": {"cell": {"a": 4.526, "b": 7.681, "c": 9.675, "alpha": 91.17, "beta": 105.34, "gamma": 86.86}, "sites": [["Na", "1a", 0, 0, 0], ["Au", "1e", 0.5, 0.5, 0], ["I", "2i", 0.0521, 0.3474, 0.8074], ["I", "2i", 0.3856, 0.1237, 0.5815], ["I", "2i", 0.4123, 0.7798, 0.8321]], "relaxed_in": "r²SCAN+rVV10", "starting_structure": "a guess, made by putting other elements into another crystal's structure, and relaxing or resizing it with learned potentials"}, "ground_state": {"method": "r²SCAN+rVV10", "program": "dft", "energy_above_hull_meV_per_atom": 22, "band_gap_eV": 1.09, "band_gap_with_spin_orbit_eV": 0.94, "magnetic_order": "none"}, "notes_on_the_results": {"notes": ["With 2% less and more volume (steps of 0.02 in ln V), and the shape and atoms relaxed, the pressure changes by +0.16 and −0.12 GPa, which is a bulk modulus of 7.0 GPa. Each 1% of volume changes a by 0.25%, b by −0.04% and c by 0.54%, and the angles too.", "The r²SCAN+rVV10 gap changes by −6 meV when squeezed and by +6 meV when stretched, so dE/d ln V is 0.30 eV and dE/dP is −43.3 meV per GPa.", "The least direct gap changes by +5 meV when squeezed and by −9 meV when stretched, so its dE/d ln V is −0.37 eV and its dE/dP is 52.3 meV per GPa. The two sides differ, so that slope is rough.", "A slope of under 1 eV in the volume is within the method's error, so even its sign is unsure.", "The remaining notes are on the crystal's structure and ground state.", "In our tests on compounds of Rh, Ir, Pd, Pt or Au with oxygen or a halogen, so narrow a gap in r²SCAN+rVV10 was typically 45 to 65% narrower than HSE06's, which may itself be too wide."]}, "run_times": {"this_property": ["r²SCAN+rVV10 relaxation in a fixed cell, 9 runs (8 atoms, 126 k-points): from 10 s (1 step) to 61 s (5 steps) on 16 vCPUs, summing to 4.5 min.", "r²SCAN+rVV10 single point with band energies, 3 runs (8 atoms, 36 k-points, bands at 90 k-points): 12 to 18 s each on 16 vCPUs (Intel Xeon), summing to 47 s.", "Together these used 85 vCPU-minutes."]}}